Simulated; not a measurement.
{"formula": "Ca4GeN4", "space_group": "P2_1/c", "property": "Seebeck coefficient against doping and temperature", "of": {"carriers": "holes"}, "method": {"name": "Boltzmann equation at a constant relaxation time, on HSE06's bands with spin–orbit coupling, as our own script fitted them to its levels and r²SCAN's", "program": "The DFT code and BoltzTraP2 26.3.1", "known_error": "In our only tests with gaps over 1 eV in r²SCAN, on three oxides and TiCoSb, whose gaps reach 2.2 eV, it fell short of all 14 measured coefficients, typically by a third."}, "notes": ["BoltzTraP2 interpolated the bands from 98 k-points that symmetry leaves distinct, and misses further points near the edges by about 4 meV.", "Each mass is that of one parabolic band with as many holes and the same conductivity or Seebeck coefficient.", "The values without an axis are for grains of all orientations side by side. In so low a symmetry the axes are the conductivity's principal ones, which are found anew at each doping and temperature.", "While one sign of carrier conducts, the coefficient depends on how the relaxation time changes with energy, and not on its length. The second set of values has scattering in proportion to the density of states, which in doped crystals missed measurements by more, nearly always falling short, and sometimes had the wrong sign.", "Doping only moves the Fermi level in the static crystal's bands, which is crude at 10²¹ per cm³. Phonon drag and polarons are left out, and whether the crystal can be so doped or so heated isn't calculated.", "The remaining notes are on the crystal's structure and ground state.", "The gap in r²SCAN is typically 20 to 30% too narrow, by our tests."], "caution": "Some of these results are doubtful; see the notes after them.", "structure": {"cell": {"a": 9.232, "b": 6.027, "c": 11.107, "beta": 116.35}, "sites": [["Ca", "4e", 0.0476, 0.0766, 0.3793], ["Ca", "4e", 0.155, 0.0837, 0.1547], ["Ca", "4e", 0.3533, 0.656, 0.2303], ["Ca", "4e", 0.4222, 0.2443, 0.4557], ["Ge", "4e", 0.2304, 0.6405, 0.4473], ["N", "4e", 0.0884, 0.7466, 0.5144], ["N", "4e", 0.1643, 0.0846, 0.8135], ["N", "4e", 0.3024, 0.612, 0.8839], ["N", "4e", 0.4036, 0.5188, 0.6096]], "relaxed_in": "r²SCAN", "starting_structure": "a measured one from the Crystallography Open Database"}, "values": {"net_doping_per_cm3": [1e+18, 1e+19, 1e+20, 1e+21], "seebeck_coefficient_microvolt_per_K": {"300 K": [670, 472, 280, 115], "600 K": [772, 573, 376, 186], "900 K": [823, 625, 427, 232]}, "seebeck_coefficient_with_scattering_by_density_of_states_microvolt_per_K": {"300 K": [572, 375, 182, 24], "600 K": [692, 494, 297, 111], "900 K": [757, 559, 361, 170]}, "seebeck_coefficient_by_axis_microvolt_per_K": {"best conducting": {"300 K": [657, 459, 265, 117], "600 K": [777, 579, 382, 196], "900 K": [832, 634, 436, 242]}, "second": {"300 K": [657, 459, 269, 92], "600 K": [753, 555, 357, 166], "900 K": [805, 606, 408, 214]}, "third": {"300 K": [734, 536, 340, 144], "600 K": [791, 592, 394, 196], "900 K": [832, 634, 436, 238]}}, "conductivity_over_relaxation_time_1e18_per_ohm_m_s": {"300 K": [0.0063, 0.062, 0.58, 3.9], "600 K": [0.0029, 0.029, 0.28, 2.4], "900 K": [0.0019, 0.019, 0.19, 1.7]}, "conductivity_over_relaxation_time_by_axis_1e18_per_ohm_m_s": {"best conducting": {"300 K": [0.0078, 0.077, 0.72, 4.4], "600 K": [0.0035, 0.035, 0.34, 2.9], "900 K": [0.0024, 0.024, 0.24, 2.2]}, "second": {"300 K": [0.0078, 0.077, 0.71, 4.4], "600 K": [0.0031, 0.031, 0.31, 2.4], "900 K": [0.0019, 0.019, 0.19, 1.6]}, "third": {"300 K": [0.0032, 0.032, 0.32, 3.0], "600 K": [0.002, 0.02, 0.2, 1.8], "900 K": [0.0014, 0.014, 0.14, 1.3]}}, "fermi_level_below_the_valence_band_top_eV": {"300 K": [-0.14, -0.08, -0.02, 0.05], "600 K": [-0.36, -0.24, -0.12, 0.0], "900 K": [-0.6, -0.42, -0.24, -0.06]}, "conductivity_mass_in_electron_masses": {"300 K": [4.5, 4.5, 4.8, 7.2], "600 K": [9.7, 9.8, 9.9, 12], "900 K": [15, 15, 15, 17]}, "seebeck_mass_in_electron_masses": {"300 K": [3.9, 3.9, 4.0, 4.3], "600 K": [4.3, 4.3, 4.3, 4.2], "900 K": [4.3, 4.3, 4.3, 4.2]}, "highest_power_factor_over_relaxation_time_1e10_W_per_m_K2_s": {"300 K": 6.2, "600 K": 8.2, "900 K": 9.2}, "doping_at_that_power_factor_per_cm3": {"300 K": 4e+20, "600 K": 1e+21, "900 K": 1e+21}, "seebeck_coefficient_at_that_power_factor_microvolt_per_K": {"300 K": 174, "600 K": 189, "900 K": 232}, "gap_of_these_bands_eV": 2.46}, "ground_state": {"method": "r²SCAN", "program": "dft", "energy_above_hull_meV_per_atom": 0, "magnetic_order": "none"}, "notes_on_the_results": {"notes": ["The bands are r²SCAN's, corrected by a fit to HSE06's own levels at 34 k-points. Near the edges the fit misses a point that is left out of it by about 5 meV, on average.", "The bands have a gap of 2.46 eV, against a gap of 1.84 eV in r²SCAN with spin–orbit coupling.", "Within 0.3 eV of their top, the valence bands have maxima at Γ (one valley), at Γ (one valley, 0.05 eV lower), at a point near k = (0, 0.5, 0.25) (2 valleys, 0.11 eV lower), at Γ (one valley, 0.15 eV lower) and further off at other points. Here k is in the reciprocal axes of the conventional cell. Near the valence band's top the fit misses one of HSE06's own levels by 33 meV, so a valley there may be only the fit's, and the holes' masses and coefficients may be well off. Valleys with a barrier of under 15 meV between them count as one.", "The highest power factor is sought among the dopings of 10¹⁷ to 10²¹ per cm³ that give the coefficient the carriers' own sign, and leave the Fermi level within 0.5 eV of the gap. At 900 K it is still rising at one of those limits."]}, "run_times": {"this_property": ["r²SCAN+SOC single point with band energies, 5 runs (36 atoms, 16 k-points): from 31 s (bands at 4 k-points) to 88 s (bands at 39 k-points) on 16 vCPUs (AMD EPYC), summing to 5.4 min.", "Gaussian-process model of a hybrid's correction to the bands, 3 runs: 1 s each on 4 vCPUs (Intel Xeon), summing to 3 s.", "HSE06+SOC single point with band energies, 5 runs (36 atoms, 9 k-points, bands at 6 k-points, light settings): 1.9 to 3.2 min each on 32 vCPUs, summing to 14 min.", "BoltzTraP2, band interpolation and Boltzmann transport (36 atoms, 27 bands, 98 irreducible k-points): 5 s on 4 vCPUs (Intel Xeon).", "BoltzTraP2, band interpolation and search for valleys (36 atoms, 27 bands, 98 irreducible k-points): 2 s on 4 vCPUs (Intel Xeon).", "Together these used 8.9 vCPU-hours."]}}